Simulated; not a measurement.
{"formula": "Am(BF4)2", "space_group": "C2/m", "property": "band gap", "method": {"name": "HSE06, without phonons or spin–orbit coupling, but for the values that name the coupling", "program": "our DFT code", "known_error": "We have no test on such magnets, and in our tests on four magnetic dioxides of actinides HSE06 missed the measured gap by 0.3 eV on average."}, "notes": ["The least direct gap is taken within one spin.", "With americium this gap may depend on the code: in our one test, of its diiodide, VASP's was 0.4 eV narrower than our DFT code's.", "That is with the moments along c, and is only an estimate, since a magnet's band edges may be other states in the two methods.", "Coordinates of k are in the reciprocal axes of the conventional cell.", "The remaining notes are on the crystal's structure and ground state.", "Nearly all the compounds of Am from which the hull is built are copies of like elements' compounds, so a missing competing phase is likelier than usual.", "A partly filled 5f shell has several states in r²SCAN, and a calculation can end in one that is up to 0.1 eV per atom above the lowest, with another gap and another ranking of the magnetic orders. In our tests against measurement, r²SCAN bound trivalent americium too weakly, by about 0.8 eV for each Am atom, and tetravalent by 0.4. So it can make americium divalent where it really isn't.", "The ground state's moments on americium are the spins alone, without the orbital moments that spin–orbit coupling brings. In trivalent americium, the usual kind, the orbital moment cancels the spin, so americium may really have no moment.", "r²SCAN puts the filled 5f levels of americium too high and the empty ones too low, so the real gap may be much wider than r²SCAN's, as it was by 1.5 to 2 eV in our tests of three dioxides.", "r²SCAN can choose the wrong magnetic order, or give one to a crystal that really has none."], "caution": "The crystal's structure or ground state is in some doubt; see the notes after the results.", "structure": {"cell": {"a": 12.157, "b": 4.922, "c": 4.672, "beta": 111.87}, "sites": [["Am", "2a", 0, 0, 0], ["B", "4i", 0.3474, 0, 0.4011], ["F", "4i", 0.225, 0, 0.3172], ["F", "4i", 0.4031, 0, 0.7274], ["F", "8j", 0.1165, 0.2668, 0.7106]], "relaxed_in": "r²SCAN", "starting_structure": "a guess, made by putting other elements into another crystal's structure, with its cell estimated from like compounds, by learned potentials and a fit to DFT's volumes"}, "values": {"band_gap_eV": 3.34, "gap_type": "indirect", "valence_top_at": "zone-boundary point k = (0.5, 0.5, 0)", "conduction_bottom_at": "Γ", "least_direct_gap_eV": 3.38, "least_direct_gap_at": "Γ", "band_gap_with_spin_orbit_eV": 2.58}, "ground_state": {"method": "r²SCAN", "program": "our DFT code", "energy_above_hull_meV_per_atom": 0, "band_gap_eV": 1.65, "band_gap_with_spin_orbit_eV": 0.89, "magnetic_order": "ferromagnetic", "kind_of_order_is_decided_in_this_method": false}, "notes_on_the_results": {"notes": ["Both edges belong to the majority spin.", "The gap with spin–orbit coupling is HSE06's, less the 0.76 eV that the coupling takes from the gap in r²SCAN on this structure.", "The remaining notes are on the crystal's structure and ground state.", "The magnetic order is undecided, since the lowest states are too close to rank with confidence.", "The gap depends on the order: in r²SCAN and on the same k-points, another state, with opposed spins and no net moment, has a gap that is 0.19 eV wider."]}, "run_times": {"this_property": ["Our DFT code, HSE06 single point with band energies (11 atoms, 60 k-points, bands at 5 k-points, spin-polarised): 81 s on 16 vCPUs (Intel Xeon).", "Our DFT code, PBEsol+U single point (11 atoms, 24 k-points, spin-polarised): 9 s on 4 vCPUs (Intel Xeon).", "Our DFT code, HSE06 single point (11 atoms, 60 k-points, spin-polarised): 32 s on 16 vCPUs (Intel Xeon).", "Together these used 31 vCPU-minutes."]}}